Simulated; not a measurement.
{"formula": "CuCdGaS3", "space_group": "Cm", "property": "point defect", "of": {"defect": "F on S's site", "site": ["S", "2a", 0.5075, 0, 0.2279]}, "method": {"name": "HSE06 supercell at one k-point, with the atoms held where r²SCAN left them after a search in PBEsol, and corrected for its size", "program": "VASP 6.6.1, with our DFT code for the band gap and the permittivities, and pydefect 0.10.1 for the correction", "known_error": "Twenty donors' levels were 0.13 eV from measured ones on average, but the eight deeper than 0.1 eV were 0.3 off and the worst 1.2."}, "notes": ["Only the nearest neighbours are listed, so longer bonds may be left out.", "A shallow level's depth isn't the hybrid's own, since the model takes its mass and permittivity from the study in r²SCAN.", "The remaining notes are on the crystal's structure and ground state.", "r²SCAN puts Cu's and Ag's filled d levels too high, so such a compound's gap is typically 0.6 to 1.1 eV too narrow, and can close."], "caution": "Some of these results are doubtful; see the notes after them.", "values": {"host_band_gap_eV": 1.42, "stable_charges": [1, 0], "transition_levels": [{"charges": "+1/0", "above_valence_band_eV": 1.39, "below_conduction_band_eV": 0.02, "kind": "shallow donor"}]}, "structure": {"cell": {"a": 12.859, "b": 3.847, "c": 5.548, "beta": 115.39}, "sites": [["Cu", "2a", 0, 0, 0], ["Cd", "2a", 0.3315, 0, 0.3166], ["Ga", "2a", 0.6579, 0, 0.6318], ["S", "2a", 0.1497, 0, 0.87], ["S", "2a", 0.5075, 0, 0.2279], ["S", "2a", 0.8307, 0, 0.6121]], "relaxed_in": "r²SCAN", "starting_structure": "a calculated one, made by putting other elements into a structure from the Materials Project or the Crystallography Open Database and relaxing it with the learned potential PET-OMat"}, "ground_state": {"method": "r²SCAN", "program": "our DFT code", "energy_above_hull_meV_per_atom": 28, "magnetic_order": "none"}, "notes_on_the_results": {"notes": ["Charges from +1 to −1 were calculated, in a supercell of 48 atoms whose images lie 9.5 Å apart. There, at one mean-value k-point, away from Γ, VASP relaxed 14 defect structures with PBEsol, and then, with r²SCAN, the best at each charge that the defect held. A relaxation stops, often at its first step in the second functional, once it is predicted to gain under 4 meV more in the first or 8 meV in the second, and that gain is counted. One that runs out of steps may have up to 50 meV left. The size correction (after Kumagai and Oba) uses a static permittivity of 9.8 to 11.1 by axis. Of three sites it is on the one that is lowest at a charge of +1, by 0.01 and 0.36 eV in PBEsol. Its other charges were started only there, and on another site its levels may differ.", "VASP then ran HSE06 on four of the defect's structures and on the perfect cell, with the atoms held. Those are the states that were stable in r²SCAN or might become so, and the hybrid hasn't tested any other charge. The valence-band top is the perfect cell's highest level, moved by r²SCAN's step from its k-point to the true top, and the gap of 1.4 eV is HSE06's by our DFT code.", "As the Fermi level rises through the gap, the defect's charge goes from +1 to 0. (+1/0) is shallow: no deeper state of its electron was found, and a hydrogen-like model with a calculated band mass of 0.16 free-electron masses binds it by roughly 0.021 eV. No negative state was found to be stable in the gap (though the crossing (+1/−1) lies only 0.13 eV inside the conduction band).", "Counting from the valence-band top, the study from r²SCAN's energies, in the same gap, has (+1/0) shallow, about 0.021 eV from the conduction-band bottom by a hydrogen-like model; (0/−1) at 1.40 eV.", "At a charge of +1, it has 1 Ga at 1.86 Å and 1 Cd at 2.35 Å, where S had 1 Ga at 2.25 Å, 2 Cu at 2.28 Å and 1 Cd at 2.51 Å (of which 2 Cu are now 3.27 Å away), and lies 0.7 Å off the site.", "These further numbers aren't settled. Another state at a charge of 0 isn't counted, since some of the charge is in a band. If it is counted, then by HSE06's own states, at +1, 0 and −1, (+1/0) lies 0.79 eV inside the conduction band. The energy of so spread an electron depends on the cell. At its one k-point, the perfect crystal's lowest empty level lies 1.25 eV above the conduction-band bottom, and the electron gains up to 0.13 eV by exchange with itself."]}, "run_times": {"this_property": ["Our DFT code, r²SCAN single point (6 atoms, 64 k-points): 9 s on 4 vCPUs (AMD EPYC).", "Our DFT code, HSE06 single point with band energies (6 atoms, 135 k-points, bands at 1 k-point): 70 s on 16 vCPUs (AMD EPYC).", "Our DFT code, r²SCAN single point with band energies (6 atoms, 144 k-points, bands at 4 k-points): 10 s on 4 vCPUs (AMD EPYC).", "Our DFT code, r²SCAN DFPT Γ-point phonons, permittivity and Born charges with their ground state (6 atoms, 320 k-points, further k-points of its own for the field's response): 63 s on 16 vCPUs (AMD EPYC).", "pydefect, finite-size charge corrections, 16 runs: 2 to 3 s each on 4 vCPUs (AMD EPYC), summing to 43 s.", "Its runs, timed or not, include those on the perfect crystal, and the semilocal search for the defect's structures."]}}